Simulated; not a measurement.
{"formula": "SrCaAl2Si2N6", "space_group": "P1", "property": "lattice thermal conductivity", "of": {"temperature_K": 600}, "method": {"name": "the phonons' Boltzmann equation with three-phonon, four-phonon and isotope scattering, and wave-like tunnelling between branches, on forces from r²SCAN", "program": "The DFT code, phono3py 4.13 and FourPhonon 1.3, with our own scripts for the force constants", "known_error": "In our test of r²SCAN near 300 K on 44 crystals that are bonded in three dimensions, it lay typically 13% above single crystals' measured values and 50% above polycrystals', and one in ten was off by a factor of 2."}, "notes": ["Sr and Ca are ordered here on sites with like surroundings, over which a real sample may mix them at random. The conductivity is the ordered model's. Scattering by disorder is left out, so the disordered alloy's may be several times lower, above all where it mixes unlike masses.", "The conductivity is a mean over directions, for the perfect lattice as it is at 0 K, whether or not that survives to this temperature.", "The force constants were fitted to the forces in 296 randomly displaced supercells, with Born charges found by perturbation theory with r²SCAN.", "The strongest bonds set the cubic forces' share, which says little of a loosely held atom.", "The carriers' medians are weighted by the heat that each mode carries, and that of the free path needn't be the product of the other two. These medians follow whichever modes still carry the heat, so more scattering can raise them.", "Branches are counted from the lowest at each wavevector.", "The phonons' mesh has 729 wavevectors, and a listed mode's share of the heat is that of all its equivalent wavevectors together. The modes nearest Γ also stand for the longer waves that the mesh misses, so their shares, and those of the lowest frequencies, depend on the mesh.", "Tunnelling between branches is in the conductivity, and is left out of the shares of the heat and of the medians.", "Wavevectors q are in the reciprocal axes of the conventional cell.", "The remaining notes are on the crystal's structure and ground state.", "The gap in r²SCAN is typically 20 to 30% too narrow, by our tests."], "values": {"conductivity_W_per_m_K": 6.2, "conductivity_by_axis_W_per_m_K": {"a": 6.2, "b": 6.7, "c": 6.2}, "principal_conductivities_W_per_m_K": [5.6, 6.2, 6.8], "isotopically_pure_conductivity_W_per_m_K": 6.2, "conductivity_in_100_nm_grains_W_per_m_K": 4.1, "conductivity_by_axis_within_one_100_nm_grain_W_per_m_K": {"a": 4.1, "b": 4.4, "c": 4.2}, "frequency_below_which_heat_is_carried_in_100_nm_grains_cm-1": {"50%": 105, "90%": 521}, "percent_of_heat_by_the_lowest_three_branches_in_100_nm_grains": 54, "lattice_thermal_diffusivity_mm2_per_s": 2.0, "isochoric_heat_capacity_MJ_per_m3_K": 3.03, "heat_carriers": {"median_free_path_nm": 53, "median_speed_km_per_s": 4.6, "median_lifetime_ps": 8.4, "percent_of_heat_capacity_that_carries_half_the_heat": 0.26}, "frequency_below_which_heat_is_carried_cm-1": {"50%": 71, "90%": 422}, "percent_of_heat_by_frequency_cm-1": {"0 to 100": 67, "100 to 200": 7, "200 to 300": 6, "300 to 400": 8, "400 to 500": 4, "500 to 600": 4, "over 600": 3}, "percent_of_heat_by_branch": {"1": 30, "2": 25, "3": 16, "4": 1, "5": 1, "6": 1, "7 to 36": 25}, "modes_that_carry_the_most_heat": [{"branch": 1, "at": "q = (1/9, 0, 0)", "equivalent_wavevectors": 2, "frequency_cm-1": 33, "speed_km_per_s": 4.5, "lifetime_ps": 79, "percent_of_heat": 4.5}, {"branch": 2, "at": "q = (0, 1/9, −1/9)", "equivalent_wavevectors": 2, "frequency_cm-1": 36, "speed_km_per_s": 4.6, "lifetime_ps": 69, "percent_of_heat": 3.8}, {"branch": 2, "at": "q = (0, 1/9, 0)", "equivalent_wavevectors": 2, "frequency_cm-1": 41, "speed_km_per_s": 5.3, "lifetime_ps": 50, "percent_of_heat": 3.6}, {"branch": 1, "at": "q = (0, 0, 1/9)", "equivalent_wavevectors": 2, "frequency_cm-1": 37, "speed_km_per_s": 5.1, "lifetime_ps": 52, "percent_of_heat": 3.4}, {"branch": 2, "at": "q = (1/9, 0, 0)", "equivalent_wavevectors": 2, "frequency_cm-1": 40, "speed_km_per_s": 5.2, "lifetime_ps": 45, "percent_of_heat": 3.4}, {"branch": 1, "at": "q = (0, 1/9, 0)", "equivalent_wavevectors": 2, "frequency_cm-1": 39, "speed_km_per_s": 5.4, "lifetime_ps": 41, "percent_of_heat": 3.0}, {"branch": 2, "at": "q = (0, 0, 1/9)", "equivalent_wavevectors": 2, "frequency_cm-1": 39, "speed_km_per_s": 5.0, "lifetime_ps": 45, "percent_of_heat": 2.9}, {"branch": 3, "at": "q = (0, 1/9, 0)", "equivalent_wavevectors": 2, "frequency_cm-1": 64, "speed_km_per_s": 7.9, "lifetime_ps": 16, "percent_of_heat": 2.6}], "heat_capacity_weighted_anharmonic_linewidth_percent_of_frequency": 2.3, "cubic_forces_at_classical_thermal_displacements_percent_of_harmonic": 18, "four_phonon_percent_of_heat_carrying_phonons_scattering": 12, "tunnelling_percent_of_conductivity": 11}, "structure": {"cell": {"a": 5.109, "b": 5.681, "c": 5.717, "alpha": 119.87, "beta": 90.1, "gamma": 90.16}, "sites": [["Sr", "1a", 0, 0, 0], ["Ca", "1a", 0.4976, 0.6258, 0.6131], ["Al", "1a", 0.0228, 0.3047, 0.6474], ["Al", "1a", 0.525, 0.3474, 0.9887], ["Si", "1a", 0.0177, 0.6563, 0.2974], ["Si", "1a", 0.5205, 0.994, 0.3427], ["N", "1a", 0.3559, 0.683, 0.2365], ["N", "1a", 0.3806, 0.23, 0.6487], ["N", "1a", 0.4995, 0.084, 0.0949], ["N", "1a", 0.8534, 0.9676, 0.419], ["N", "1a", 0.8781, 0.4379, 0.9872], ["N", "1a", 0.991, 0.5526, 0.5306]], "relaxed_in": "r²SCAN", "starting_structure": "a calculated one from the Materials Project"}, "ground_state": {"method": "r²SCAN", "program": "dft", "energy_above_hull_meV_per_atom": 12, "magnetic_order": "none"}, "notes_on_the_results": {"notes": ["The direction of the lowest principal value lies 20° from the normal to a and b.", "The conductivity would be 14% higher without four-phonon scattering, and unchanged in the relaxation-time approximation.", "Our own correction for the longest sound waves, which phono3py's mesh samples poorly, gives 18% of the conductivity.", "The grains' walls are taken to scatter every phonon. The conductivity in grains includes 0.68 W/(m K) of tunnelling, which was calculated again with the walls' scattering added to the modes' widths. The values by axis within one grain include tunnelling.", "Tunnelling isn't calculated again for the mean values without four-phonon scattering and with one isotope of each element, but is held at 0.67 W/(m K).", "By the fitted force constants, the lowest optical mode at Γ is 144 cm⁻¹, with 55% of its kinetic energy on Sr and 28% on Ca; and the lowest mode of the waves that double the cell, at q = (0, 1/2, 1/2), is 50 cm⁻¹, with 31% of its kinetic energy on Sr, 29% on N, 15% on Ca, 13% on Si and 12% on Al. A mode can be low because its atoms are heavy, so these shares needn't show which atom is held most loosely.", "A separate calculation of its harmonic spectrum, by frozen waves, found no imaginary mode at its own wavevectors."]}, "run_times": {"this_property": ["Drawing of randomly displaced supercells: 4 s on 4 vCPUs (AMD EPYC).", "r²SCAN single point, 224 runs: from 11 s (36 atoms, 9 k-points) to 22 s (48 atoms, 9 k-points) on 4 vCPUs (AMD EPYC), summing to 54 min.", "r²SCAN single point, 76 runs: from 6 s (48 atoms, 12 k-points) to 13 s (60 atoms, 9 k-points) on 16 vCPUs (AMD EPYC), summing to 11 min.", "r²SCAN DFPT permittivity and Born charges with their ground state (12 atoms, 64 k-points, further k-points of its own for the field's response): 9 s on 16 vCPUs (AMD EPYC).", "phono3py and FourPhonon, phonon Boltzmann transport with three-phonon scattering and randomly sampled four-phonon processes, after a fit of force constants to given forces (12 atoms, 729 three-phonon q-points): 28 min on 16 vCPUs (Intel Xeon).", "Together these used 14 vCPU-hours."]}}